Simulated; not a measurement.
{"formula": "La10Ge3P3", "space_group": "P-62m", "property": "Bader charges", "method": {"name": "r²SCAN, with Bader's analysis of the density", "program": "our DFT code", "known_error": "In our tests on over 100 crystals, our DFT code's and VASP's mean charges of an element differed by 0.01 e in the median, and by about 0.3 e at most, in perchlorates, where our DFT code's match a calculation with all the electrons."}, "notes": ["Sites are numbered by element in the order of the structure's list, and are given only where an element's atoms differ by 0.05 e or more.", "A Bader charge is not an oxidation state: in a salt it's usually smaller, and in an alloy it also counts how the atoms share the space.", "Our own script averages the atoms' charges, and gives any maximum of the density on a bond between two like atoms of a non-metal or metalloid to those atoms.", "Electrons between the atoms, as in an electride, count as an atom's unless the density has a maximum there."], "caution": "The crystal's structure or ground state is in some doubt; see the notes after the results.", "values": {"mean_charges_e": {"La": 1.16, "Ge": -1.88, "P": -1.82}, "charges_of_unlike_sites_e": {"La1": 1.2, "La2": 1.14, "La3": 1.14}, "mean_basin_volumes_Å3": {"La": 26.2, "Ge": 33.7, "P": 30.6}, "electrons_outside_the_atoms_per_formula_unit": 0.5}, "structure": {"cell": {"a": 8.965, "c": 6.634}, "sites": [["La", "3f", 0.2574, 0, 0], ["La", "3g", 0.7496, 0, 0.5], ["La", "4h", "1/3", "2/3", 0.2669], ["Ge", "3f", 0.6151, 0, 0], ["P", "3g", 0.3791, 0, 0.5]], "relaxed_in": "r²SCAN", "starting_structure": "a calculated one from the Alexandria database"}, "ground_state": {"method": "r²SCAN", "program": "our DFT code", "energy_above_hull_meV_per_atom": 99, "magnetic_order": "none", "kind_of_order_is_decided_in_this_method": false}, "notes_on_the_results": {"notes": ["The density has maxima away from the nuclei, whose 0.50 electrons per formula unit belong to no atom.", "The remaining notes are on the crystal's structure and ground state.", "The magnetic order is undecided, since the lowest states are too close to rank with confidence."]}, "run_times": {"this_property": ["Our DFT code, r²SCAN single point with Bader charges (16 atoms, 288 k-points): 22 s on 16 vCPUs (AMD EPYC)."]}}